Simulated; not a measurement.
{"material": "amorphous Mg₀.₈Al₀.₂O₁.₁ on SiGe₃", "family": "amorphous insulators on silicon, germanium and other cubic channels", "design": {"channel": "SiGe3", "host": "Mg", "guest": "Al", "share": 0.2, "nitrogen": 0}, "what": "one periodic stack of amorphous Mg₀.₈Al₀.₂O₁.₁ and SiGe₃(001), with two interfaces", "formula": "Al14Mg56Ge64O93Si24", "method": "A stack is periodic, with two abrupt interfaces on SiGe₃(001), and has no native oxide, interlayer, hydrogen or fixed charge. The insulator has just enough extra anions to take the electrons of the faces' cut bonds. The channel is an unstrained, ordered cell of eight atoms, and not a random alloy. The insulator was melted and quenched between the faces by the learned potential PET-MAD, with every mass set to 25 u, under restraints that keep the channel whole, its back bonds free of anions, the anions apart and the film unpolarised. Then r²SCAN relaxed it for up to about eight steps at one k-point, with the channel's inner planes held, and lined up the two sides by the potentials at their atoms. The insulator's edges are medians over 6 cells of the glass alone, which PET-MAD quenched and r²SCAN relaxed. They are from PBE0 with 1/ε∞ of exact exchange, in one snapshot of PET-MAD's zero-point and 300 K vibrations. The channel's edges are HSE06's at r²SCAN's lattice, with the valence edge raised as spin–orbit coupling raises r²SCAN's. The code is our DFT code, but for the channel's lattice and spin–orbit shift and the glass's ε∞, which are VASP's.", "check_against_measurements": {"summary": "This method failed its check, against internal photoemission from one group on 12 channels and photoemission from seven groups on silicon. Between channels, a change in the insulator's conduction edge over the channel's valence edge was 0.68 eV off (root mean square), where 0.5 was allowed and predicting no change gives 0.70. A change of insulator was 0.69 eV off for electrons, against 0.64, and 0.87 for holes, against 0.92. Without silica, both were about twice as far off as predicting no change. Against internal photoemission, the conduction edges of insulators other than silica lay 0.5 eV too low on silicon, on average, and 0.5 eV too high on germanium. Barriers for holes were 0.7 eV too high on average, and Al₂O₃'s and HfO₂'s on silicon 0.9 to 2.3 eV too high. Nine of the alloy channels weren't compared, SiGe among them. The channel's gap, which the barrier for electrons subtracts, is unchecked, as are the density, the permittivity and the bonds.", "properties": {}}, "caveats": ["The potential feels no long-range field, and it sets where the ions near the interface end up, and so the interface's dipole. Melting eight pairs again in r²SCAN moved their mean barriers by up to 0.7 eV, and the standard errors leave that out.", "A stack has a gap if r²SCAN gives it over 0.3 eV at its one k-point. The others are averaged in, and the mean is unsound if they are the majority.", "By our own rule, a cell is partly crystallised if its cations' strongest Bragg peak is over half a perfect crystal's. Glassy ones have 0.15 to 0.4 of it, and some lie between.", "The hybrid's gaps of these glasses can miss those of real films by about 2 eV either way. Silica's is 9.9 eV against a measured 8.9 (Afanas'ev and Stesmans, 2000)."], "this_stack": {"electron_barrier_ev": 2.077, "hole_barrier_ev": 3.173, "r2scan_gap_at_one_k_point_ev": 1.114}, "mean_of_all_stacks": {"electron_barrier_ev": 1.978, "hole_barrier_ev": 3.273, "percent_with_a_gap": 100.0}, "partly_crystallised": false, "strongest_bragg_peak_of_the_cations": 0.176, "mean_atom_of_the_channel_faces": {"bonds_to_insulator_anions": 2.062, "bonds_to_insulator_cations": 0.312, "bonds_along_the_face": 0.0, "share_with_under_four_bonds": 0.0}, "largest_force_left_ev_angstrom": 0.243, "quench_ps": 14.1, "structure_from_learned_potential": {"lattice_angstrom": [[11.229, 0.0, 0.0], [0.0, 11.229, 0.0], [0.0, 0.0, 31.915]], "sites_fractional": [["Ge", 0.0299, 0.0224, 0.4478], ["Ge", 0.2362, 0.2501, 0.4316], ["Ge", 0.9969, 0.489, 0.4383], ["Ge", 0.2771, 0.7693, 0.4423], ["Ge", 0.4901, 0.9838, 0.4283], ["Ge", 0.7783, 0.2812, 0.4412], ["Ge", 0.5153, 0.5047, 0.4411], ["Ge", 0.7404, 0.717, 0.4428], ["Ge", 0.3721, 0.1262, 0.3903], ["Ge", 0.376, 0.6234, 0.3969], ["Ge", 0.8778, 0.1208, 0.4007], ["Ge", 0.8745, 0.6166, 0.3945], ["Si", 0.1211, 0.3807, 0.3901], ["Si", 0.1291, 0.8785, 0.4002], ["Si", 0.6334, 0.3774, 0.3956], ["Si", 0.6366, 0.863, 0.3956], ["Si", 0.2447, 0.9965, 0.3519], ["Si", 0.2511, 0.5019, 0.352], ["Si", 0.7523, 0.9981, 0.3547], ["Si", 0.7489, 0.4992, 0.3511], ["Ge", 0.9968, 0.2469, 0.352], ["Ge", 0.0018, 0.7541, 0.3551], ["Ge", 0.5053, 0.255, 0.3521], ["Ge", 0.5038, 0.7486, 0.3522], ["Ge", 0.1264, 0.1236, 0.3079], ["Ge", 0.3736, 0.3764, 0.3079], ["Ge", 0.1264, 0.6236, 0.3079], ["Ge", 0.3736, 0.8764, 0.3079], ["Ge", 0.6264, 0.1236, 0.3079], ["Ge", 0.8736, 0.3764, 0.3079], ["Ge", 0.6264, 0.6236, 0.3079], ["Ge", 0.8736, 0.8764, 0.3079], ["Ge", 0.0014, 0.9986, 0.2629], ["Ge", 0.2486, 0.2514, 0.2629], ["Ge", 0.0014, 0.4986, 0.2629], ["Ge", 0.2486, 0.7514, 0.2629], ["Ge", 0.5014, 0.9986, 0.2629], ["Ge", 0.7486, 0.2514, 0.2629], ["Ge", 0.5014, 0.4986, 0.2629], ["Ge", 0.7486, 0.7514, 0.2629], ["Ge", 0.3736, 0.1236, 0.2189], ["Ge", 0.3736, 0.6236, 0.2189], ["Ge", 0.8736, 0.1236, 0.2189], ["Ge", 0.8736, 0.6236, 0.2189], ["Si", 0.1264, 0.3764, 0.2189], ["Si", 0.1264, 0.8764, 0.2189], ["Si", 0.6264, 0.3764, 0.2189], ["Si", 0.6264, 0.8764, 0.2189], ["Si", 0.2486, 0.9986, 0.1759], ["Si", 0.2486, 0.4986, 0.1759], ["Si", 0.7486, 0.9986, 0.1759], ["Si", 0.7486, 0.4986, 0.1759], ["Ge", 0.0014, 0.2514, 0.1759], ["Ge", 0.0014, 0.7514, 0.1759], ["Ge", 0.5014, 0.2514, 0.1759], ["Ge", 0.5014, 0.7514, 0.1759], ["Ge", 0.1264, 0.1236, 0.1319], ["Ge", 0.3736, 0.3764, 0.1319], ["Ge", 0.1264, 0.6236, 0.1319], ["Ge", 0.3736, 0.8764, 0.1319], ["Ge", 0.6264, 0.1236, 0.1319], ["Ge", 0.8736, 0.3764, 0.1319], ["Ge", 0.6264, 0.6236, 0.1319], ["Ge", 0.8736, 0.8764, 0.1319], ["Ge", 0.9927, 0.0092, 0.0895], ["Ge", 0.244, 0.2593, 0.0856], ["Ge", 0.0025, 0.5023, 0.0858], ["Ge", 0.2483, 0.748, 0.0875], ["Ge", 0.4972, 0.0096, 0.0854], ["Ge", 0.7424, 0.2534, 0.0857], ["Ge", 0.4985, 0.5071, 0.0851], ["Ge", 0.7435, 0.751, 0.0864], ["Ge", 0.3682, 0.1398, 0.0387], ["Ge", 0.356, 0.616, 0.0388], ["Ge", 0.8635, 0.1203, 0.0423], ["Ge", 0.8666, 0.6195, 0.0417], ["Si", 0.1385, 0.3971, 0.0399], ["Si", 0.1213, 0.8859, 0.0512], ["Si", 0.6291, 0.3873, 0.0408], ["Si", 0.6247, 0.8846, 0.044], ["Si", 0.2503, 0.9881, 0.0058], ["Si", 0.2385, 0.505, 0.975], ["Si", 0.7595, 0.9797, 0.9975], ["Si", 0.7845, 0.4667, 0.9953], ["Ge", 0.9955, 0.2638, 0.0077], ["Ge", 0.9762, 0.7822, 0.0087], ["Ge", 0.4658, 0.3065, 0.9966], ["Ge", 0.4701, 0.7794, 0.0058], ["O", 0.5279, 0.2874, 0.9467], ["Mg", 0.2491, 0.6165, 0.6936], ["Mg", 0.3608, 0.0101, 0.8844], ["Mg", 0.1617, 0.8277, 0.8511], ["Mg", 0.1679, 0.2253, 0.5161], ["O", 0.028, 0.2715, 0.8787], ["O", 0.7483, 0.4983, 0.5356], ["Mg", 0.329, 0.4195, 0.7995], ["O", 0.1936, 0.9275, 0.6463], ["Mg", 0.6625, 0.2427, 0.6976], ["O", 0.491, 0.2926, 0.6998], ["O", 0.8113, 0.7698, 0.8152], ["Mg", 0.3464, 0.7256, 0.5464], ["Mg", 0.3319, 0.4231, 0.5244], ["O", 0.0078, 0.2622, 0.533], ["O", 0.3398, 0.8773, 0.9907], ["Mg", 0.8839, 0.1472, 0.8791], ["O", 0.4942, 0.5256, 0.6575], ["O", 0.1348, 0.1437, 0.4566], ["Mg", 0.0681, 0.6124, 0.9189], ["O", 0.4108, 0.7377, 0.6182], ["O", 0.0257, 0.7385, 0.8779], ["Mg", 0.5636, 0.7904, 0.5807], ["Mg", 0.7691, 0.4242, 0.8988], ["Mg", 0.1693, 0.3123, 0.6882], ["Al", 0.1856, 0.0163, 0.6902], ["O", 0.2517, 0.1572, 0.6997], ["Mg", 0.902, 0.9119, 0.8295], ["Mg", 0.8472, 0.3488, 0.5301], ["O", 0.2877, 0.778, 0.8106], ["Mg", 0.4444, 0.4062, 0.913], ["Mg", 0.4141, 0.1497, 0.6758], ["O", 0.1539, 0.4134, 0.8125], ["O", 0.231, 0.132, 0.8886], ["O", 0.9996, 0.9857, 0.5006], ["O", 0.0323, 0.3471, 0.7297], ["Mg", 0.6594, 0.7588, 0.8446], ["O", 0.3531, 0.414, 0.9676], ["Mg", 0.6328, 0.9678, 0.6745], ["Mg", 0.1663, 0.2339, 0.8419], ["O", 0.6007, 0.9323, 0.6148], ["Mg", 0.4185, 0.5678, 0.6033], ["O", 0.0138, 0.6091, 0.5707], ["Mg", 0.3845, 0.8681, 0.7245], ["Al", 0.8431, 0.6778, 0.7725], ["Mg", 0.2826, 0.1085, 0.7683], ["O", 0.2259, 0.943, 0.7388], ["O", 0.6848, 0.3178, 0.7557], ["Mg", 0.1329, 0.6364, 0.5265], ["O", 0.0699, 0.3517, 0.6369], ["Mg", 0.051, 0.0105, 0.7611], ["Mg", 0.1262, 0.9672, 0.5473], ["Mg", 0.7614, 0.6507, 0.6976], ["Mg", 0.8489, 0.6318, 0.5525], ["Mg", 0.7909, 0.8745, 0.5284], ["O", 0.0317, 0.0325, 0.6978], ["Mg", 0.5157, 0.652, 0.7618], ["O", 0.5273, 0.6546, 0.8236], ["Mg", 0.6372, 0.1282, 0.5142], ["O", 0.5447, 0.886, 0.8526], ["O", 0.0593, 0.558, 0.48], ["O", 0.8377, 0.2359, 0.5847], ["O", 0.3652, 0.0177, 0.8199], ["Mg", 0.0193, 0.2381, 0.5945], ["O", 0.8986, 0.7401, 0.727], ["Mg", 0.081, 0.7409, 0.6074], ["O", 0.5143, 0.567, 0.903], ["Mg", 0.6402, 0.1722, 0.9262], ["O", 0.5971, 0.1127, 0.8037], ["Mg", 0.2076, 0.8175, 0.9489], ["O", 0.7696, 0.7367, 0.8973], ["Mg", 0.6503, 0.6579, 0.9321], ["Al", 0.4197, 0.8638, 0.8154], ["Al", 0.6088, 0.5473, 0.52], ["O", 0.8261, 0.2442, 0.6735], ["O", 0.8988, 0.379, 0.9793], ["Mg", 0.4555, 0.1851, 0.8337], ["O", 0.5051, 0.8498, 0.7694], ["O", 0.3779, 0.8921, 0.4553], ["O", 0.6236, 0.6144, 0.4646], ["O", 0.4317, 0.8763, 0.5529], ["O", 0.6222, 0.1594, 0.6373], ["O", 0.4929, 0.4561, 0.4944], ["O", 0.8228, 0.0142, 0.6452], ["Mg", 0.4009, 0.7044, 0.9118], ["O", 0.753, 0.7662, 0.5736], ["Mg", 0.7815, 0.8399, 0.6283], ["O", 0.8959, 0.5516, 0.6793], ["O", 0.1267, 0.6301, 0.651], ["O", 0.7275, 0.5142, 0.9523], ["O", 0.5199, 0.6264, 0.5546], ["O", 0.4506, 0.3958, 0.8497], ["O", 0.2577, 0.6311, 0.9466], ["Mg", 0.5152, 0.3153, 0.7609], ["O", 0.6947, 0.0439, 0.9604], ["O", 0.6649, 0.7757, 0.6728], ["O", 0.5355, 0.0522, 0.4741], ["Al", 0.5502, 0.5228, 0.8504], ["O", 0.9422, 0.4883, 0.895], ["O", 0.7331, 0.2543, 0.4925], ["O", 0.1851, 0.8111, 0.5653], ["O", 0.526, 0.1067, 0.8842], ["O", 0.1252, 0.4577, 0.945], ["O", 0.0548, 0.8863, 0.8033], ["O", 0.7774, 0.2571, 0.9053], ["O", 0.4503, 0.479, 0.7548], ["O", 0.8904, 0.3105, 0.8047], ["O", 0.2772, 0.4442, 0.6929], ["Mg", 0.5674, 0.0076, 0.7551], ["O", 0.8894, 0.3854, 0.4594], ["Al", 0.4315, 0.4411, 0.6983], ["Mg", 0.9082, 0.1083, 0.5421], ["O", 0.9534, 0.7943, 0.645], ["Mg", 0.8638, 0.0821, 0.7031], ["Mg", 0.9906, 0.4149, 0.8391], ["Mg", 0.0687, 0.5015, 0.7625], ["Al", 0.7793, 0.1624, 0.6276], ["Mg", 0.3228, 0.8895, 0.6067], ["O", 0.2641, 0.7049, 0.4913], ["Mg", 0.122, 0.5021, 0.607], ["Mg", 0.9194, 0.8428, 0.9192], ["O", 0.6957, 0.0729, 0.7221], ["Mg", 0.1641, 0.7882, 0.7672], ["O", 0.8135, 0.7513, 0.4887], ["O", 0.3691, 0.2514, 0.7874], ["O", 0.1167, 0.6497, 0.7332], ["Mg", 0.5066, 0.7007, 0.6667], ["O", 0.2929, 0.845, 0.8967], ["O", 0.1748, 0.0039, 0.9623], ["Mg", 0.0029, 0.966, 0.6398], ["O", 0.9067, 0.1114, 0.7623], ["Mg", 0.8825, 0.6481, 0.8578], ["Al", 0.5421, 0.0684, 0.6012], ["O", 0.0426, 0.7511, 0.9591], ["O", 0.2625, 0.0736, 0.5347], ["O", 0.863, 0.8819, 0.982], ["O", 0.0266, 0.0578, 0.5871], ["O", 0.7036, 0.4893, 0.847], ["Al", 0.1087, 0.0986, 0.9219], ["O", 0.2731, 0.3229, 0.4779], ["O", 0.7556, 0.0313, 0.5382], ["Al", 0.9941, 0.2428, 0.7699], ["O", 0.0474, 0.2208, 0.9555], ["Al", 0.3498, 0.1617, 0.5698], ["O", 0.5207, 0.7528, 0.9548], ["Al", 0.6218, 0.0244, 0.8499], ["Mg", 0.7651, 0.4449, 0.7878], ["Mg", 0.9321, 0.3843, 0.6762], ["O", 0.2726, 0.5532, 0.5639], ["Al", 0.0084, 0.3591, 0.9254], ["O", 0.4711, 0.0031, 0.7024], ["Al", 0.9978, 0.6758, 0.6859], ["O", 0.3866, 0.0877, 0.6177], ["O", 0.3944, 0.7011, 0.7135], ["Mg", 0.4059, 0.9902, 0.5113], ["O", 0.9252, 0.5581, 0.7996], ["O", 0.2819, 0.297, 0.5635], ["Mg", 0.7534, 0.1744, 0.7816], ["O", 0.5018, 0.1362, 0.5527], ["O", 0.7097, 0.6029, 0.7554], ["O", 0.1211, 0.1598, 0.7883], ["O", 0.7797, 0.0257, 0.8496], ["O", 0.9908, 0.0103, 0.9]]}, "structure_after_r2scan": {"lattice_angstrom": [[11.229, 0.0, 0.0], [0.0, 11.229, 0.0], [0.0, 0.0, 31.915]], "sites_fractional": [["Ge", 0.033, 0.0158, 0.4472], ["Ge", 0.2365, 0.2441, 0.4316], ["Ge", 0.993, 0.4846, 0.4391], ["Ge", 0.2773, 0.7603, 0.4415], ["Ge", 0.4883, 0.9771, 0.4287], ["Ge", 0.78, 0.2715, 0.4406], ["Ge", 0.5214, 0.502, 0.44], ["Ge", 0.7351, 0.7185, 0.4391], ["Ge", 0.3737, 0.1226, 0.3912], ["Ge", 0.3769, 0.6172, 0.3967], ["Ge", 0.8795, 0.1141, 0.4007], ["Ge", 0.8734, 0.6133, 0.3945], ["Si", 0.1222, 0.3779, 0.3916], ["Si", 0.1303, 0.8727, 0.4003], ["Si", 0.6362, 0.3729, 0.3956], ["Si", 0.6307, 0.8608, 0.3935], ["Si", 0.2447, 0.9949, 0.3519], ["Si", 0.2496, 0.4987, 0.3516], ["Si", 0.7512, 0.9965, 0.3537], ["Si", 0.7486, 0.4976, 0.3504], ["Ge", 0.9967, 0.2459, 0.3522], ["Ge", 0.0009, 0.752, 0.3544], ["Ge", 0.5045, 0.2532, 0.3518], ["Ge", 0.4999, 0.7449, 0.351], ["Ge", 0.1264, 0.1236, 0.3079], ["Ge", 0.3736, 0.3764, 0.3079], ["Ge", 0.1264, 0.6236, 0.3079], ["Ge", 0.3736, 0.8764, 0.3079], ["Ge", 0.6264, 0.1236, 0.3079], ["Ge", 0.8736, 0.3764, 0.3079], ["Ge", 0.6264, 0.6236, 0.3079], ["Ge", 0.8736, 0.8764, 0.3079], ["Ge", 0.0014, 0.9986, 0.2629], ["Ge", 0.2486, 0.2514, 0.2629], ["Ge", 0.0014, 0.4986, 0.2629], ["Ge", 0.2486, 0.7514, 0.2629], ["Ge", 0.5014, 0.9986, 0.2629], ["Ge", 0.7486, 0.2514, 0.2629], ["Ge", 0.5014, 0.4986, 0.2629], ["Ge", 0.7486, 0.7514, 0.2629], ["Ge", 0.3736, 0.1236, 0.2189], ["Ge", 0.3736, 0.6236, 0.2189], ["Ge", 0.8736, 0.1236, 0.2189], ["Ge", 0.8736, 0.6236, 0.2189], ["Si", 0.1264, 0.3764, 0.2189], ["Si", 0.1264, 0.8764, 0.2189], ["Si", 0.6264, 0.3764, 0.2189], ["Si", 0.6264, 0.8764, 0.2189], ["Si", 0.2486, 0.9986, 0.1759], ["Si", 0.2486, 0.4986, 0.1759], ["Si", 0.7486, 0.9986, 0.1759], ["Si", 0.7486, 0.4986, 0.1759], ["Ge", 0.0014, 0.2514, 0.1759], ["Ge", 0.0014, 0.7514, 0.1759], ["Ge", 0.5014, 0.2514, 0.1759], ["Ge", 0.5014, 0.7514, 0.1759], ["Ge", 0.1264, 0.1236, 0.1319], ["Ge", 0.3736, 0.3764, 0.1319], ["Ge", 0.1264, 0.6236, 0.1319], ["Ge", 0.3736, 0.8764, 0.1319], ["Ge", 0.6264, 0.1236, 0.1319], ["Ge", 0.8736, 0.3764, 0.1319], ["Ge", 0.6264, 0.6236, 0.1319], ["Ge", 0.8736, 0.8764, 0.1319], ["Ge", 0.9942, 0.0072, 0.0894], ["Ge", 0.2456, 0.258, 0.0857], ["Ge", 0.0028, 0.5011, 0.0862], ["Ge", 0.2479, 0.7489, 0.0872], ["Ge", 0.4981, 0.0083, 0.0855], ["Ge", 0.7447, 0.2501, 0.086], ["Ge", 0.4979, 0.5069, 0.0855], ["Ge", 0.7443, 0.7501, 0.0867], ["Ge", 0.3679, 0.1358, 0.0382], ["Ge", 0.3576, 0.6175, 0.0385], ["Ge", 0.8648, 0.1162, 0.0416], ["Ge", 0.869, 0.6202, 0.0415], ["Si", 0.137, 0.3934, 0.0402], ["Si", 0.1232, 0.8871, 0.0494], ["Si", 0.6302, 0.3859, 0.042], ["Si", 0.6261, 0.8831, 0.0439], ["Si", 0.2523, 0.9867, 0.0024], ["Si", 0.2462, 0.4992, 0.9783], ["Si", 0.7625, 0.9738, 0.9972], ["Si", 0.7849, 0.4654, 0.9965], ["Ge", 0.9962, 0.2604, 0.0082], ["Ge", 0.9797, 0.7811, 0.0074], ["Ge", 0.4748, 0.2971, 0.9978], ["Ge", 0.4734, 0.778, 0.0057], ["O", 0.5361, 0.2779, 0.9478], ["Mg", 0.2537, 0.5829, 0.6966], ["Mg", 0.3633, 0.9928, 0.882], ["Mg", 0.1654, 0.8119, 0.8491], ["Mg", 0.1722, 0.2091, 0.5169], ["O", 0.0526, 0.2557, 0.8801], ["O", 0.7532, 0.4817, 0.5357], ["Mg", 0.3218, 0.4042, 0.7908], ["O", 0.1947, 0.898, 0.6455], ["Mg", 0.6664, 0.2148, 0.7007], ["O", 0.4923, 0.2601, 0.7052], ["O", 0.8142, 0.7549, 0.8121], ["Mg", 0.3498, 0.7044, 0.5441], ["Mg", 0.3398, 0.4072, 0.5243], ["O", 0.0124, 0.2462, 0.5352], ["O", 0.3423, 0.8746, 0.9892], ["Mg", 0.8904, 0.1477, 0.8701], ["O", 0.4612, 0.4921, 0.66], ["O", 0.1367, 0.137, 0.4562], ["Mg", 0.0744, 0.6034, 0.9205], ["O", 0.414, 0.7144, 0.6197], ["O", 0.0364, 0.7227, 0.8782], ["Mg", 0.5635, 0.7637, 0.5838], ["Mg", 0.7768, 0.4129, 0.8999], ["Mg", 0.1681, 0.2818, 0.6931], ["Al", 0.191, 0.9896, 0.6891], ["O", 0.2565, 0.1301, 0.6988], ["Mg", 0.889, 0.9137, 0.8118], ["Mg", 0.8538, 0.3323, 0.5289], ["O", 0.2885, 0.7454, 0.8102], ["Mg", 0.4511, 0.4012, 0.9164], ["Mg", 0.4188, 0.1224, 0.676], ["O", 0.1532, 0.398, 0.8102], ["O", 0.2478, 0.127, 0.8861], ["O", 0.008, 0.9795, 0.5002], ["O", 0.023, 0.3135, 0.7321], ["Mg", 0.6652, 0.7479, 0.844], ["O", 0.3613, 0.4058, 0.9712], ["Mg", 0.6345, 0.9403, 0.6753], ["Mg", 0.1872, 0.2253, 0.8368], ["O", 0.6044, 0.9078, 0.6154], ["Mg", 0.4126, 0.545, 0.603], ["O", 0.0204, 0.5867, 0.5736], ["Mg", 0.3871, 0.8396, 0.7249], ["Al", 0.8441, 0.6544, 0.7716], ["Mg", 0.2901, 0.0806, 0.7723], ["O", 0.2287, 0.9149, 0.7376], ["O", 0.6955, 0.2905, 0.758], ["Mg", 0.133, 0.6237, 0.5274], ["O", 0.0766, 0.3262, 0.6398], ["Mg", 0.0667, 0.9847, 0.7594], ["Mg", 0.1294, 0.948, 0.5472], ["Mg", 0.7658, 0.622, 0.6971], ["Mg", 0.854, 0.6029, 0.561], ["Mg", 0.7781, 0.8558, 0.5306], ["O", 0.0367, 0.011, 0.6973], ["Mg", 0.5243, 0.6278, 0.7633], ["O", 0.5312, 0.6413, 0.8248], ["Mg", 0.6417, 0.1125, 0.515], ["O", 0.5476, 0.8732, 0.8514], ["O", 0.0438, 0.5542, 0.4826], ["O", 0.8417, 0.2135, 0.5874], ["O", 0.3576, 0.9809, 0.819], ["Mg", 0.0213, 0.2148, 0.5965], ["O", 0.8987, 0.7144, 0.7256], ["Mg", 0.0972, 0.7197, 0.6101], ["O", 0.5193, 0.5589, 0.904], ["Mg", 0.6479, 0.1617, 0.9251], ["O", 0.5756, 0.1101, 0.8018], ["Mg", 0.2108, 0.8127, 0.9472], ["O", 0.7767, 0.7275, 0.8955], ["Mg", 0.6568, 0.6537, 0.9316], ["Al", 0.4206, 0.8329, 0.8157], ["Al", 0.6148, 0.5341, 0.5196], ["O", 0.8282, 0.2137, 0.6755], ["O", 0.8952, 0.3738, 0.9832], ["Mg", 0.451, 0.2001, 0.8443], ["O", 0.5082, 0.8261, 0.7696], ["O", 0.3767, 0.8833, 0.4551], ["O", 0.6269, 0.6107, 0.465], ["O", 0.4374, 0.8524, 0.5526], ["O", 0.624, 0.1331, 0.6394], ["O", 0.4992, 0.4454, 0.4923], ["O", 0.824, 0.9855, 0.6471], ["Mg", 0.4043, 0.6933, 0.9129], ["O", 0.7541, 0.7397, 0.574], ["Mg", 0.7848, 0.8125, 0.6291], ["O", 0.9009, 0.5229, 0.6789], ["O", 0.1364, 0.5998, 0.6522], ["O", 0.7324, 0.509, 0.9523], ["O", 0.5222, 0.6028, 0.5558], ["O", 0.4552, 0.3801, 0.8539], ["O", 0.2641, 0.624, 0.9484], ["Mg", 0.5236, 0.2753, 0.7673], ["O", 0.6962, 0.0324, 0.9594], ["O", 0.6643, 0.7388, 0.6705], ["O", 0.5367, 0.0384, 0.4754], ["Al", 0.5522, 0.509, 0.8517], ["O", 0.9525, 0.4712, 0.8951], ["O", 0.7405, 0.2351, 0.4921], ["O", 0.1884, 0.7893, 0.5641], ["O", 0.5277, 0.0949, 0.8847], ["O", 0.1345, 0.4505, 0.9466], ["O", 0.0541, 0.861, 0.801], ["O", 0.7841, 0.245, 0.903], ["O", 0.4694, 0.4485, 0.7586], ["O", 0.8986, 0.2678, 0.8122], ["O", 0.2711, 0.4112, 0.7137], ["Mg", 0.5622, 0.9865, 0.7557], ["O", 0.8902, 0.3749, 0.4593], ["Al", 0.4287, 0.4069, 0.7051], ["Mg", 0.9111, 0.0887, 0.5426], ["O", 0.9591, 0.7661, 0.6449], ["Mg", 0.8663, 0.0524, 0.705], ["Mg", 0.9961, 0.3961, 0.8388], ["Mg", 0.0694, 0.4727, 0.7602], ["Al", 0.7816, 0.1349, 0.6291], ["Mg", 0.3293, 0.8679, 0.6068], ["O", 0.2647, 0.6893, 0.4895], ["Mg", 0.123, 0.4763, 0.6073], ["Mg", 0.9287, 0.843, 0.9145], ["O", 0.6986, 0.0432, 0.7252], ["Mg", 0.1651, 0.7596, 0.767], ["O", 0.8089, 0.774, 0.4812], ["O", 0.3554, 0.2324, 0.7953], ["O", 0.1145, 0.624, 0.7326], ["Mg", 0.5029, 0.6661, 0.6684], ["O", 0.2974, 0.83, 0.8952], ["O", 0.1802, 0.004, 0.9584], ["Mg", 0.0046, 0.9406, 0.64], ["O", 0.9096, 0.0694, 0.7665], ["Mg", 0.893, 0.6426, 0.8564], ["Al", 0.5467, 0.0441, 0.6018], ["O", 0.0464, 0.7479, 0.9581], ["O", 0.2667, 0.0557, 0.5355], ["O", 0.8662, 0.8772, 0.9812], ["O", 0.0287, 0.0348, 0.588], ["O", 0.704, 0.4706, 0.8478], ["Al", 0.113, 0.1049, 0.9165], ["O", 0.2725, 0.3135, 0.4788], ["O", 0.7562, 0.0148, 0.5416], ["Al", 0.9935, 0.2083, 0.7728], ["O", 0.0517, 0.2184, 0.9564], ["Al", 0.3554, 0.1426, 0.5704], ["O", 0.5248, 0.7459, 0.9551], ["Al", 0.6118, 0.0167, 0.8469], ["Mg", 0.7612, 0.4254, 0.7892], ["Mg", 0.9326, 0.3542, 0.6775], ["O", 0.2741, 0.5357, 0.5623], ["Al", 0.0273, 0.35, 0.9242], ["O", 0.4731, 0.9745, 0.7021], ["Al", 0.0023, 0.6482, 0.6859], ["O", 0.39, 0.0618, 0.6176], ["O", 0.3966, 0.6711, 0.7166], ["Mg", 0.41, 0.9706, 0.5123], ["O", 0.9224, 0.5328, 0.7991], ["O", 0.2927, 0.2806, 0.5642], ["Mg", 0.7531, 0.1434, 0.7853], ["O", 0.5071, 0.1161, 0.5541], ["O", 0.7107, 0.5798, 0.755], ["O", 0.126, 0.1338, 0.7877], ["O", 0.7701, 0.0238, 0.84], ["O", 0.9953, 0.0112, 0.8968]]}, "definitions": "The barrier for holes is the channel's valence edge less the insulator's, and that for electrons is the insulator's conduction edge less the channel's. By our own rule, the glass's valence edge passes over one filled level for every 20 anions, which in oxides usually puts it 0.2 to 0.7 eV under the highest, and with nitrogen can put it further. Its conduction edge passes over up to as many empty levels that are spread over fewer than ten atoms.", "run_times": ["r²SCAN and HSE06 on the channel's crystal in our DFT code (8 atoms): 227 s on 16 vCPUs (AMD EPYC).", "melt, quench and vibrations of the glass with PET-MAD, 6 runs (126 atoms): 2,616 to 4,400 s each on 4 vCPUs (AMD EPYC).", "r²SCAN relaxation of the glass in our DFT code, 6 runs (126 atoms): 61 to 354 s each on 16 vCPUs (AMD EPYC, Intel Xeon).", "levels of the glass in our DFT code, once with HSE06 and twice with dielectric-dependent PBE0, 6 runs (126 atoms): 252 to 393 s each on 16 vCPUs (AMD EPYC, Intel Xeon).", "melt and quench of the insulator on the channel with PET-MAD, 10 runs (251 atoms): 642 to 1,968 s each on 16 vCPUs (AMD EPYC, Intel Xeon).", "r²SCAN relaxation of the stack in our DFT code, 10 runs (251 atoms): 176 to 563 s each on 16 vCPUs (AMD EPYC, Intel Xeon)."]}